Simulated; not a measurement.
{"formula": "ScZrRuRh", "space_group": "P4mm", "property": "orbital make-up of the electronic states", "method": {"name": "r²SCAN, with Löwdin's projections of the states", "program": "our DFT code", "known_error": "In our tests on 61 crystals, our DFT code and VASP agreed within 0.05 eV on a centre and 1 point on a share nine times in ten, but another choice of orbitals often changes a share by 10 to 60% of itself, and typically moves a centre by 0.1 eV, or by 0.3 for an early metal's d and 0.7 for a metal's p."}, "notes": ["Our DFT code projects the states on free atoms' orbitals, made orthogonal by Löwdin's method, and our own script averages over energy, so counts and shares are approximate.", "A shell's centre is the mean energy of the middle 80% of its filled states, over all its element's atoms, and its marks are the means around their 10% and 90% points. Its count includes its share of the bonds, so a formally empty shell has one too.", "Energies are from the Fermi level, and states are counted down to −12 eV, or −17 for Sc 3d and Zr 4d. A shell may have gaps between its marks, so its centre is a mean and needn't be a level. Weight in a distant band can pull a mark far out, and the centre too.", "Densities of states are of both spins, and are converged to about 5%, except beside narrow peaks and in dips. Those at the Fermi level are averaged over about 0.1 eV, so beside a steep edge they take in its tail.", "The rest of the states lies in shells that aren't named, such as most elements' outer s, or in no orbital, as between the atoms. Most metals' empty p shells aren't projected on, so their neighbours' counts and shares take in part of that weight.", "The d shell of Sc is wide enough to take in part of the neighbours' states, so its weight in the filled states and at the Fermi level can be too high."], "structure": {"cell": {"a": 3.249, "c": 6.443}, "sites": [["Sc", "1a", 0, 0, 0], ["Zr", "1a", 0, 0, 0.4931], ["Ru", "1b", 0.5, 0.5, 0.2512], ["Rh", "1b", 0.5, 0.5, 0.7463]], "relaxed_in": "r²SCAN", "starting_structure": "a calculated one from the Alexandria database"}, "values": {"filled_shells": {"Sc 3d": {"electrons_per_atom": 1.7, "centre_eV": -2.54, "lower_mark_eV": -4.2, "upper_mark_eV": -0.9}, "Zr 4d": {"electrons_per_atom": 2.9, "centre_eV": -3.05, "lower_mark_eV": -4.5, "upper_mark_eV": -1.1}, "Ru 4d": {"electrons_per_atom": 7.4, "centre_eV": -2.56, "lower_mark_eV": -4.0, "upper_mark_eV": -1.5}, "Rh 4d": {"electrons_per_atom": 8.4, "centre_eV": -3.09, "lower_mark_eV": -4.3, "upper_mark_eV": -1.7}}, "states_at_the_fermi_level_per_eV_per_atom": 0.31, "mean_states_per_eV_per_atom_in_ranges_from_the_fermi_level": {"−1.5 to 0 eV": 0.47, "−0.3 to 0 eV": 0.24, "0 to 0.3 eV": 0.37, "0 to 1.5 eV": 0.84}, "shares_at_the_fermi_level_percent": {"Rh 4d": 26, "Zr 4d": 25, "Sc 3d": 20, "Ru 4d": 10, "the rest": 20}, "states_at_the_fermi_level_per_eV_per_atom_of_its_element": {"Sc 3d": 0.24, "Zr 4d": 0.3, "Ru 4d": 0.12, "Rh 4d": 0.32}}, "ground_state": {"method": "r²SCAN", "program": "our DFT code", "energy_above_hull_meV_per_atom": 29, "magnetic_order": "none"}, "notes_on_the_results": {"notes": ["Within 1.5 eV of the Fermi level the density of states, per eV and atom and averaged over about 0.1 eV, is highest (1.33) at the lower end of that range. Within 1.5 eV of the Fermi level it is lowest (0.23) at −0.20 eV."]}, "run_times": {"this_property": ["Our DFT code, r²SCAN single point with density of states (4 atoms, 726 k-points, 4,000-point k-mesh for the density of states): 35 s on 4 vCPUs (AMD EPYC)."]}}